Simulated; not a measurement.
{"formula": "Cs2LiSrBr5", "space_group": "Cmc2_1", "property": "effective masses", "method": {"name": "r²SCAN+rVV10 without spin–orbit coupling or phonons, as the bare bands' conductivity masses, averaged over each edge's carriers at 300 K", "program": "The DFT code and BoltzTraP2 26.3.1"}, "notes": ["A carrier's mass is the harmonic mean over directions.", "The distance to the next band is the least at one k-point, among the states within 0.1 eV of the edge.", "A density-of-states mass gives the effective density of states at 300 K, and can lie under the conductivity mass where a band isn't parabolic.", "Values are capped at 50 mₑ. A heavier mass is only rough, and the interpolation's noise can make it far too light.", "The remaining notes are on the crystal's structure and ground state.", "The gap of a halide in r²SCAN+rVV10 is typically 25 to 35% too narrow, by our tests."], "caution": "Some of these results are doubtful; see the notes after them.", "structure": {"cell": {"a": 4.613, "b": 19.676, "c": 14.626}, "sites": [["Cs", "4a", 0, 0.1111, 0], ["Cs", "4a", 0, 0.1315, 0.3562], ["Li", "4a", 0, 0.4551, 0.2603], ["Sr", "4a", 0, 0.1917, 0.6641], ["Br", "4a", 0, 0.037, 0.6791], ["Br", "4a", 0, 0.2989, 0.0277], ["Br", "4a", 0, 0.3208, 0.3047], ["Br", "4a", 0, 0.3425, 0.6762], ["Br", "4a", 0, 0.5059, 0.4119]], "relaxed_in": "r²SCAN+rVV10", "starting_structure": "a calculated one from the Alexandria database"}, "values": {"electron_mass_mₑ": 0.43, "electron_masses_by_direction_mₑ": {"along a": 0.35, "along c": 0.46, "along b": 0.52}, "electron_density_of_states_mass_mₑ": 0.42, "effective_density_of_conduction_states_at_300_K_per_cm3": 6.9e+18, "conduction_bottom_at": "Γ", "distance_to_the_next_conduction_band_eV": 0.1, "hole_mass_mₑ": 8.0, "hole_masses_by_direction_mₑ": {"along a": 3.7, "along c": 11, "along b": "over 50"}, "hole_density_of_states_mass_mₑ": 6.8, "effective_density_of_valence_states_at_300_K_per_cm3": 4.4e+20, "valence_top_at": "Γ", "distance_to_the_next_valence_band_eV": 0.0}, "ground_state": {"method": "r²SCAN+rVV10", "program": "dft", "energy_above_hull_meV_per_atom": 26, "magnetic_order": "none"}, "notes_on_the_results": {"notes": ["Holes, whose edge lies at Γ: 3.68 mₑ along a, 11.0 along c and 71 along b, with a harmonic mean of 7.96. Their density-of-states mass, with all bands and valleys, is 6.77 mₑ. At the edge's own wavevector, the next band lies 0.08 eV lower. Among the states within 0.1 eV of the edge, that vertical distance falls to zero."], "on_the_method": {"known_error": "We have no test on bands as narrow as its holes', whose masses depend strongly on the functional, and whose real carriers often hop as small polarons, while in our tests the electrons' masses of 12 semiconductors were 8% off HSE06's."}}, "run_times": {"this_property": ["r²SCAN+rVV10 single point with band energies, 6 runs (18 atoms, 20 k-points): from 27 s (bands at 21 k-points) to 4.0 min (bands at 320 k-points) on 16 vCPUs, summing to 11 min.", "BoltzTraP2, band interpolation and Boltzmann transport (18 atoms, 12 bands, 261 irreducible k-points): 8 s on 4 vCPUs (AMD EPYC).", "Together these used 2.8 vCPU-hours."]}}